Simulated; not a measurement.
{"formula": "Ca2Mg5Zn2Al", "space_group": "P4/mbm", "property": "orbital make-up of the electronic states", "method": {"name": "r²SCAN, with Löwdin's projections of the states", "program": "our DFT code", "known_error": "In our tests on 61 crystals, our DFT code and VASP agreed within 0.05 eV on a centre and 1 point on a share nine times in ten, but another choice of orbitals often changes a share by 10 to 60% of itself, and typically moves a centre by 0.1 eV, or by 0.3 for an early metal's d and 0.7 for a metal's p."}, "notes": ["Our DFT code projects the states on free atoms' orbitals, made orthogonal by Löwdin's method, and our own script averages over energy, so counts and shares are approximate.", "A shell's centre is the mean energy of the middle 80% of its filled states, over all its element's atoms, and its marks are the means around their 10% and 90% points. Its count includes its share of the bonds, so a formally empty shell has one too.", "In our tests against measurement (in arXiv:1505.05245 and arXiv:2007.11150), r²SCAN put the d states of Zn and Cd 1.6 to 3.2 eV too high.", "Energies are from the Fermi level, and states are counted down to −17 eV. A shell may have gaps between its marks, so its centre is a mean and needn't be a level. Weight in a distant band can pull a mark far out, and the centre too.", "Densities of states are of both spins, and are converged to about 5%, except beside narrow peaks and in dips. Those at the Fermi level are averaged over about 0.1 eV, so beside a steep edge they take in its tail.", "The empty d shell of Ca is projected on for the shares, and not for the counts.", "The d shell of Ca is wide enough to take in part of the neighbours' states, so its weight at the Fermi level can be too high."], "caution": "Some of these results are doubtful; see the notes after them.", "structure": {"cell": {"a": 10.126, "c": 4.492}, "sites": [["Ca", "4g", 0.1828, 0.6828, 0], ["Mg", "2c", 0, 0.5, 0.5], ["Mg", "8j", 0.0626, 0.2062, 0.5], ["Zn", "4g", 0.3906, 0.8906, 0], ["Al", "2a", 0, 0, 0]], "relaxed_in": "r²SCAN", "starting_structure": "a calculated one from the Alexandria database"}, "values": {"filled_shells": {"Zn 3d": {"electrons_per_atom": 10.0, "centre_eV": -7.52, "lower_mark_eV": -7.6, "upper_mark_eV": -7.4}, "Al 3p": {"electrons_per_atom": 3.4, "centre_eV": -2.0, "lower_mark_eV": -4.3, "upper_mark_eV": -0.4}}, "states_at_the_fermi_level_per_eV_per_atom": 0.47, "mean_states_per_eV_per_atom_in_ranges_from_the_fermi_level": {"−1.5 to 0 eV": 0.45, "−0.3 to 0 eV": 0.52, "0 to 0.3 eV": 0.5, "0 to 1.5 eV": 0.45}, "shares_at_the_fermi_level_percent": {"Ca 3d": 28, "Al 3p": 13, "the rest": 59}, "states_at_the_fermi_level_per_eV_per_atom_of_its_element": {"Ca 3d": 0.66, "Zn 3d": 0.005, "Al 3p": 0.6}}, "ground_state": {"method": "r²SCAN", "program": "our DFT code", "energy_above_hull_meV_per_atom": 84, "magnetic_order": "none"}, "notes_on_the_results": {"notes": ["Within 1.5 eV of the Fermi level the density of states, per eV and atom and averaged over about 0.1 eV, is highest (0.57) at +0.35 eV. Within 1.5 eV of the Fermi level it is lowest (0.32) at +1.35 eV.", "The rest of the states lies in shells that aren't named, such as most elements' outer s, or in no orbital, as between the atoms. At the Fermi level it is so large that the named shells are a poor description. Most metals' empty p shells aren't projected on, so their neighbours' counts and shares take in part of that weight."]}, "run_times": {"this_property": ["Our DFT code, r²SCAN single point with density of states, 2 runs (20 atoms, 128 k-points, 735-point k-mesh for the density of states): 60 to 61 s each on 16 vCPUs (Intel Xeon).", "Of these, the runs added for the analysis of the shells (methods run: r²SCAN) used 16 vCPU-minutes.", "Of these, the runs added for the analysis of the Fermi level (methods run: r²SCAN) used 16 vCPU-minutes.", "A calculation may also rest on runs that weren't added for it."]}}